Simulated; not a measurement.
{"subject": "Segregation of Zn in place of Al to the coincidence interface of Al-terminated θ-CuAl2(001) with two sheets of graphene", "series": ["Guests in place of Al at the coincidence interface of Al-terminated θ-CuAl2(001) with two sheets of graphene, in which the guest changes", "Zn in place of Al at the interfaces of CuAl2 (θ phase), in which the other material or the faces that meet changes"], "method": "Plane-wave PAW r²SCAN+rVV10, at a cutoff of 450 eV, with no spin–orbit coupling, zero-point energy or entropy. The periodic cell has 170 sites and one guest for every 1.08 nm² of the interface, 8.5 Å from its images. Its size is fixed, and its second interface, whose atoms are held, is 13.3 Å away across the CuAl2. The learned potential PET-MAD proposed forms at the interface from 92 starts. r²SCAN+rVV10 relaxed 14 of those forms, mostly the likeliest to be lowest. The perfect crystal, in a cell of 96 sites, was searched likewise. Throughout, the perfect crystal included, the guest replaces one Al atom. It may prefer another sort of site, which isn't compared here. A guest beside a vacancy wasn't tried, and a large one may lie lower there. Nor was it tried on the sites of the C or inside that, where it may lie lower. Relaxations ran to 0.015 eV/Å, looser than the program's default, on 5 k-points with a Gaussian smearing of 0.25 eV. Each energy is a single point on 27 k-points, at a smearing of 0.15 eV, with a search for lower electronic states, extrapolated to no smearing. In those the program solves a few k-points and interpolates to the rest, which isn't its default, and the search's trials take a coarser mesh. The other cells' meshes are about as dense. The other methods are such single points on r²SCAN+rVV10's lowest structures, scaled to their own volume of CuAl2: rev-vdW-DF2 (390 eV, lengths × 1.0121) and RPBE+D4 (390 eV, lengths × 0.9952). Neighbours are an element's atoms up to 1.25 times as far as its nearest. A Bader charge is left out where the program warned that the basins are ill-defined. A segregation energy is a form's energy less that of the guest's lowest form in the perfect crystal, so a negative one means that the interface binds it. Whether the guest would dissolve or precipitate isn't tested.", "known_errors": "In our tests on 6 cases at interfaces, twice the area moved the lowest segregation energy by 0.04 eV on average (8% of the mean size, and at most 0.11 eV), and the change in the work of separation by 0.07 eV on average (8% of the mean size, and at most 0.18 eV). Harder searches on other potentials found a form over 0.05 eV lower, in the bulk or at the interface, in none of 20 random cases, and on the faces in 4 of 20. None of those tests had a compound wire or SiO2. ", "lab_check": "Too few measurements could be compared to pass or fail our segregation energies at interfaces. Against the only one, a loosely measured enthalpy at Al's interface with Al₂O₃, r²SCAN bound the guest too weakly, by 57% of the measured size.", "clean_interface": {"method": "r²SCAN+rVV10", "surface_cells_of_wire_and_partner": [3, 20], "angle_between_their_shortest_lattice_vectors_deg": 15.0, "wire_strain_percent": 0, "partner_principal_strains_percent": [3.5, -0.4], "wire_thickness_A": 13.3, "partner_thickness_A": 6.5, "wire_atoms_in_a_full_layer": 18, "wire_atoms_added_at_the_interface": 0, "wires_outer_layers": [{"atoms": 12, "spacing_from_the_partners_first_layer_A": 3.49}, {"atoms": 6, "spacing_from_the_partners_first_layer_A": 4.45}], "pairs_across_the_interface": {"Al-C": {"shortest_A": 3.5}, "Cu-C": {"shortest_A": 4.48}}, "work_of_separation_J_m2": 0.35, "work_of_parting_one_layer_within_the_wire_J_m2": 2.4, "found_by": "learned potentials' searches over translations and the number of the wire's formula units, with the lowest forms relaxed in r²SCAN+rVV10. The orientation and termination were chosen, and the interface was kept sharp."}, "doubts": ["Some of these results are doubtful; see the notes after them."], "in_the_perfect_crystal": [{"form": "in place of Al", "r²SCAN+rVV10": {"site_without_the_guest": {"neighbours": "4 Cu at a mean 2.55 Å and 11 Al at a mean 3.04 Å", "Voronoi_volume_A3": 15.5}, "guest_to_neighbours_A": {"Cu": [2.56, 2.56, 2.56, 2.56], "Al": [2.69, 2.81, 2.81, 3.06, 3.07, 3.07, 3.07, 3.15, 3.15, 3.2, 3.2]}, "guest_Voronoi_volume_A3": 15.4, "largest_move_of_the_host_A": 0.03, "guest_Bader_charge_e": -0.08}}], "at_the_interface": [{"form": "in place of Al, 1.8 Å from the plane", "such_places_per_nm2": 0.93, "r²SCAN+rVV10": {"site_without_the_guest": {"neighbours": "2 Cu at a mean 2.46 Å and 8 Al at a mean 3.00 Å", "Voronoi_volume_A3": 20.2}, "guest_to_neighbours_A": {"Cu": [2.48, 2.49], "Al": [2.54, 2.74, 2.96, 2.96, 3.1, 3.11]}, "guest_Voronoi_volume_A3": 20.1, "largest_move_of_the_host_A": 0.09, "segregation_energy_eV": -0.2}}, {"form": "in place of Al, 1.8 Å from the plane", "such_places_per_nm2": 0.93, "r²SCAN+rVV10": {"site_without_the_guest": {"neighbours": "2 Cu at a mean 2.46 Å and 8 Al at a mean 3.00 Å", "Voronoi_volume_A3": 20.3}, "guest_to_neighbours_A": {"Cu": [2.48, 2.49], "Al": [2.54, 2.74, 2.94, 2.95, 3.09, 3.09]}, "guest_Voronoi_volume_A3": 20.1, "largest_move_of_the_host_A": 0.12, "segregation_energy_eV": -0.2}}, {"form": "in place of Al, 1.8 Å from the plane", "such_places_per_nm2": 1.86, "r²SCAN+rVV10": {"site_without_the_guest": {"neighbours": "2 Cu at a mean 2.47 Å and 7 Al at a mean 2.97 Å", "Voronoi_volume_A3": 20.3}, "guest_to_neighbours_A": {"Cu": [2.49, 2.5], "Al": [2.53, 2.72, 2.95, 2.95]}, "guest_Voronoi_volume_A3": 20.2, "largest_move_of_the_host_A": 0.11, "guest_Bader_charge_e": -0.19, "segregation_energy_eV": -0.19}}, {"form": "in place of Al, 1.7 Å from the plane (the roomiest site)", "such_places_per_nm2": 1.86, "r²SCAN+rVV10": {"site_without_the_guest": {"neighbours": "2 Cu at a mean 2.46 Å and 8 Al at a mean 3.01 Å", "Voronoi_volume_A3": 20.4}, "guest_to_neighbours_A": {"Cu": [2.49, 2.49], "Al": [2.54, 2.74, 2.97, 2.98, 3.11, 3.17]}, "guest_Voronoi_volume_A3": 20.3, "largest_move_of_the_host_A": 0.11, "segregation_energy_eV": -0.19}}, {"form": "in place of Al, 1.7 Å from the plane", "such_places_per_nm2": 1.86, "r²SCAN+rVV10": {"site_without_the_guest": {"neighbours": "2 Cu at a mean 2.46 Å and 8 Al at a mean 3.00 Å", "Voronoi_volume_A3": 20.3}, "guest_to_neighbours_A": {"Cu": [2.49, 2.49], "Al": [2.54, 2.72, 3.01, 3.02, 3.12, 3.14]}, "guest_Voronoi_volume_A3": 20.3, "largest_move_of_the_host_A": 0.14, "guest_Bader_charge_e": -0.16, "segregation_energy_eV": -0.19}}, {"form": "in place of Al, 1.7 Å from the plane", "such_places_per_nm2": 1.86, "r²SCAN+rVV10": {"site_without_the_guest": {"neighbours": "2 Cu at a mean 2.46 Å and 8 Al at a mean 3.01 Å", "Voronoi_volume_A3": 20.4}, "guest_to_neighbours_A": {"Cu": [2.48, 2.5], "Al": [2.54, 2.74, 2.99, 2.99, 3.12, 3.15, 3.17]}, "guest_Voronoi_volume_A3": 20.3, "largest_move_of_the_host_A": 0.14, "segregation_energy_eV": -0.18}}, {"form": "in place of Al, 4.0 Å from the plane (the tightest site)", "such_places_per_nm2": 1.86, "r²SCAN+rVV10": {"site_without_the_guest": {"neighbours": "4 Cu at a mean 2.57 Å and 11 Al at a mean 3.00 Å", "Voronoi_volume_A3": 15.1}, "guest_to_neighbours_A": {"Cu": [2.55, 2.55, 2.65, 2.66], "Al": [2.61, 2.74, 2.77, 2.9, 2.91, 3.0, 3.01, 3.18, 3.18, 3.22, 3.22]}, "guest_Voronoi_volume_A3": 15.0, "largest_move_of_the_host_A": 0.11, "segregation_energy_eV": -0.04}}], "lowest_form": {"segregation_energy_eV": {"r²SCAN+rVV10": -0.2, "rev-vdW-DF2": -0.21, "RPBE+D4": -0.31}, "agreement": "The methods agree on the sign. In r²SCAN+rVV10, rev-vdW-DF2 and RPBE+D4 the interface binds the guest. They span 0.11 eV, or 35% of the largest."}, "cohesion": {"method": "The cell is parted between its two materials by 13 Å of vacuum, with a dipole correction, and relaxed. The change in the work of separation is the guest's energy on the faces less that in its lowest form at the interface (Rice and Wang's measure), so a positive one strengthens it and a negative one embrittles it. This is ideal brittle parting, with no plasticity, and it matters only as far as the guest gathers there. r²SCAN+rVV10 relaxed 2 of the potential's forms on the faces. The two materials stay joined at the cell's second interface.", "lab_check": "This sort missed its lab check, of the sign of a guest's effect on adhesion. With the guest in the lowest form that counted on either face, r²SCAN (in some cases r²SCAN+rVV10) had the right sign in 12 of 13 cases where it lowers a measured adhesion, and in 6 of 11 where it raises one (3 of 11 before we found values on oxides' faces unsound, and stopped counting them). With the guest kept on the wire's face those were 9 of 13 and 9 of 11. Most of the measurements are loose, and a bare face can be far more reactive than a real one.", "doubts": ["Some of these results are doubtful; see the notes after them."], "with_the_guest_on_the_face_of_the_wire": {"form": "in place of Al, in the outermost plane of the face of CuAl2", "r²SCAN+rVV10": {"site_without_the_guest": {"neighbours": "2 Cu at a mean 2.47 Å and 8 Al at a mean 3.01 Å"}, "guest_to_neighbours_A": {"Cu": [2.48, 2.5], "Al": [2.54, 2.73, 2.91, 2.92, 3.08, 3.15]}, "largest_move_of_the_host_A": 0.12, "change_in_work_function_eV": 0.06, "segregation_energy_eV": -0.21}, "change_in_work_of_separation_eV_per_guest": {"r²SCAN+rVV10": -0.01, "rev-vdW-DF2": -0.02, "RPBE+D4": 0.01}, "at_this_coverage": {"r²SCAN+rVV10": {"J_m2": 0.0, "percent_of_the_clean_work": -0.4}}, "agreement": "In r²SCAN+rVV10, rev-vdW-DF2 and RPBE+D4 the value is within 0.05 eV of zero."}, "with_the_guest_on_the_face_of_the_other_material": "No form there counted, so there's no value, though that parting may be the easier one.", "notes_on_the_results": {"doubts": ["In RPBE+D4, on the faces, the program questioned a state or an energy (dispersion_reference_change)."]}}, "structure": {"about": "The lowest form at the interface, relaxed in r²SCAN+rVV10, in Å, from the guest outwards. The interface is normal to z.", "cell": [[5.99, 5.99, 0.0], [-11.981, 5.99, 0.0], [-0.42, -0.42, 19.72]], "atoms": "Zn 0.00 0.00 0.00; Cu -0.92 2.08 -0.99; Cu 2.08 -0.92 -1.00; Al -1.79 -1.80 -0.04; Al 1.12 1.11 -2.24; Al -1.87 0.02 -2.29; Al 0.02 -1.87 -2.30; Al 1.07 -2.91 0.03; Al -2.92 1.08 0.03; Al 1.16 2.98 -0.02; Al 3.00 1.14 -0.02; C -0.55 -0.49 3.51; C 0.84 -0.89 3.50; C -0.95 0.90 3.50; C 1.85 0.11 3.50; C 0.05 1.91 3.50; C 1.44 1.50 3.51; Cu -0.92 2.07 -3.43; Cu 2.07 -0.92 -3.43; C -1.55 -1.49 3.51; Cu -3.91 -0.94 -0.99; Cu -0.93 -3.91 -1.00; C 1.25 -2.29 3.49; C -2.35 1.31 3.49; Al -1.82 4.13 0.00; Al 4.14 -1.82 0.00; Al 0.04 0.04 -4.64; C -1.15 -2.88 3.50; C -2.95 -1.09 3.50; Al 0.02 4.12 -2.27; Al 4.12 0.02 -2.28; C 3.24 -0.29 3.50; Al 3.01 -2.97 -2.26; Al -2.97 3.01 -2.25; C 0.24 -3.29 3.50; C -0.35 3.30 3.50; Al 3.01 3.01 -2.28; C -3.35 0.30 3.50; C 2.44 2.51 3.52; C 2.64 -2.69 3.50; C -2.75 2.70 3.50; Cu -3.92 -0.93 -3.44; C 3.64 -1.69 3.50; Al -1.89 -1.89 -4.65; C -1.75 3.70 3.49; Al -4.86 1.11 -2.26; Al 1.12 -4.87 -2.26; C 4.24 0.71 3.50; Al 2.91 -4.77 -0.02; Al -4.77 2.92 -0.01; C 3.84 2.10 3.51; Al -2.96 1.11 -4.64; Al 1.11 -2.96 -4.64; Al 1.11 3.03 -4.64; Al 3.03 1.11 -4.64; C -3.95 -2.09 3.51; C 0.65 -4.68 3.50; C -4.74 0.71 3.50; Al 5.97 0.02 0.00; Al -5.97 -0.02 0.00; C 3.04 -4.08 3.51; Cu -0.92 2.07 -5.82; Cu 2.08 -0.93 -5.82; C -4.14 3.11 3.50; Cu 5.06 2.07 -3.44; Al -1.89 4.10 -4.62; Al 4.10 -1.90 -4.63; Cu 5.06 -3.92 -0.93; C 5.04 -2.09 3.50; C 2.04 -5.09 3.50; C -2.15 5.10 3.50; C -5.15 2.10 3.50; C -5.34 -1.69 3.50; C 5.64 0.30 3.50; Al 6.02 -1.88 -2.23; C -5.75 -0.29 3.50; C 0.41 0.40 6.83; C -0.99 0.80 6.87; C 0.80 -0.99 6.87; C 6.04 -1.09 3.51; Cu -3.92 -0.92 -5.83; C 1.40 1.40 6.81; C -2.00 -0.20 6.82; C -0.20 -2.00 6.82; C -1.59 -1.59 6.81; Al 1.13 1.13 -7.01; C 4.44 -4.49 3.51; Cu -3.92 5.06 -3.40; Cu 5.06 -3.92 -3.40; Al -1.87 0.03 -7.01; Al 0.03 -1.87 -7.01; C 5.44 -3.48 3.51; C -1.40 2.20 6.89; C 2.20 -1.40 6.89; Al -4.90 3.03 -4.61; Al 3.03 -4.90 -4.61; C 1.00 2.79 6.82; C 2.80 1.00 6.82; Al -5.96 0.03 -4.63; C -0.39 3.21 6.83; C 3.21 -0.39 6.83; Al 6.03 0.03 -4.63; C -3.38 0.21 6.83; C 0.21 -3.38 6.83; C -2.59 -2.59 6.82; C -2.80 2.60 6.83; C 2.60 -2.80 6.83; C -3.79 1.60 6.81; C 1.60 -3.79 6.81; C -7.14 0.11 3.51; Cu 5.07 2.07 -5.83; C 3.80 2.00 6.85; Al 0.02 4.12 -7.01; Al 4.12 0.02 -7.01; Cu 8.06 -0.93 -0.93; Al -2.98 3.01 -7.00; Al 3.01 -2.98 -7.00; Al -7.87 0.03 -2.22; C -4.39 -0.79 6.87; Al 3.02 3.02 -7.02; C -3.98 -2.20 6.85; C -0.80 4.60 6.81; C 4.60 -0.80 6.81; C 7.43 -1.49 3.51; Cu -0.91 2.08 -8.22; Cu 2.08 -0.92 -8.22; C -3.19 3.99 6.84; C 4.00 -3.19 6.84; Al -4.88 1.12 -7.01; C -2.19 5.00 6.81; C 5.00 -2.19 6.81; C 5.20 1.60 6.87; C -5.18 2.00 6.81; C 2.00 -5.19 6.81; C 5.60 0.20 6.82; C -5.79 -0.39 6.82; C 8.44 -0.49 3.51; Cu -3.91 -0.92 -8.23; C -6.18 1.00 6.83; Cu -6.93 2.05 -5.80; Al 0.05 0.05 -9.35; Cu -1.31 1.69 9.12; Cu 1.69 -1.31 9.12; C -4.59 4.40 6.89; Al 6.00 -1.90 -6.99; C -5.60 3.39 6.83; Al -1.85 -1.85 -9.35; C 6.99 -0.19 6.83; Al -2.95 1.14 -9.34; Al 1.14 -2.95 -9.34; Cu 5.08 2.08 -8.23; Al 1.14 3.04 -9.35; Al 3.04 1.14 -9.35; Cu 8.05 -0.94 -5.80; Al 7.11 1.10 -7.01; Cu -4.31 -1.30 9.12; C -7.58 1.40 6.89; Al -1.91 4.10 -9.34; Al 4.11 -1.91 -9.34; Cu 4.69 1.68 9.12; Cu -3.95 5.03 -8.21; Cu 5.03 -3.95 -8.21; Al -7.88 0.00 -7.00; Al -4.92 2.97 -9.34; Al 2.97 -4.92 -9.34; C -8.59 0.39 6.83; Al -5.98 0.00 -9.34; Al 5.99 0.01 -9.34; Cu -4.42 4.56 9.13; Cu 4.56 -4.43 9.13"}, "notes_on_the_results": {"doubts": ["In RPBE+D4, at the interface, the program questioned a state or an energy (dispersion_reference_change)."]}, "run_times": ["r²SCAN+rVV10 stresses of the perfect crystal, for its lattice, in the DFT code (6 atoms): 122 s on 16 vCPUs (AMD EPYC).", "relaxations with the learned potential PET-MAD, which propose the guest's sites, 3 runs (96 to 170 atoms): 50 to 541 s each on 16 vCPUs (AMD EPYC).", "r²SCAN+rVV10 relaxation, 23 runs (96 to 170 atoms): 93 to 1,409 s each on 8 vCPUs (AMD EPYC, AMD EPYC 9755, AMD EPYC 9845, Intel Xeon, Intel Xeon 6975P-C).", "r²SCAN+rVV10 single point, with a search for lower electronic states, in the DFT code, 2 runs (96 atoms): 404 to 818 s each on 8 vCPUs (Intel Xeon).", "rev-vdW-DF2 stresses of the perfect crystal, for its lattice, in the DFT code (6 atoms): 88 s on 16 vCPUs (AMD EPYC).", "rev-vdW-DF2 single point, with a search for lower electronic states, in the DFT code, 2 runs (96 atoms): 165 to 208 s each on 8 vCPUs (AMD EPYC, Intel Xeon).", "RPBE+D4 stresses of the perfect crystal, for its lattice, in the DFT code (6 atoms): 64 s on 16 vCPUs (AMD EPYC).", "RPBE+D4 single point, with a search for lower electronic states, in the DFT code, 2 runs (96 atoms): 210 to 472 s each on 8 vCPUs (AMD EPYC, Intel Xeon).", "r²SCAN+rVV10 single point, with a search for lower electronic states, in the DFT code, 2 runs (170 atoms): 30 to 40 s each on one H200.", "r²SCAN+rVV10 single point, with a search for lower electronic states, in the DFT code, 8 runs (170 atoms): 34 to 56 s each on one H100.", "rev-vdW-DF2 single point, with a search for lower electronic states, in the DFT code, 2 runs (170 atoms): 21 to 38 s each on one H100.", "rev-vdW-DF2 single point, with a search for lower electronic states, in the DFT code, 2 runs (170 atoms): 19 to 22 s each on one H200.", "RPBE+D4 single point, with a search for lower electronic states, in the DFT code, 2 runs (170 atoms): 23 to 30 s each on one H100.", "RPBE+D4 single point, with a search for lower electronic states, in the DFT code, 2 runs (170 atoms): 18 to 20 s each on one H200."]}